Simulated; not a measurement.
{"formula": "YNiSb", "space_group": "F-43m", "property": "the gap's shift by zero-point motion and by warming, and its slope", "method": {"name": "the gap with temperature, starting from the crystal as relaxed in r²SCAN", "program": "VASP 6.6.1; our DFT code; the learned potential PET-OMAD; the learned potential PET-MAD", "settings": {"functional": "r2SCAN"}, "run_in": "r²SCAN", "by_quantity": ["band gap: r²SCAN's gap plus its shift to 300 K, by r²SCAN's harmonic phonons, and in part a learned potential's expansion of a structure that it relaxed and DFT didn't", "slope of the gap with temperature, zero-point shift of the gap: r²SCAN's harmonic phonons, and in part a learned potential's expansion of a structure that it relaxed and DFT didn't"], "in_general": "Second-order perturbation theory (Allen, Heine and Cardona, non-adiabatic) shifts the ground state's band edges by PBEsol's or r²SCAN's harmonic phonons, corrected for long polar waves. Thermal expansion comes from a learned potential, which relaxes the crystal itself, and its effect from the ground state's method. Anharmonicity, spin–orbit coupling and excitons are omitted. PBE's zero-point shifts mostly lie within 25% of measured ones (Miglio and others, 2020), and slopes are usually too gentle. A run that names no functional takes r²SCAN where the tool allows that for the crystal, and otherwise PBEsol. In our tests on 15 crystals, r²SCAN's zero-point shifts were 40% over measured ones at the median. PBEsol's shifts are ABINIT's or Quantum ESPRESSO 7.5's, with our own pseudopotentials. r²SCAN's are VASP's, from displaced supercells. Our scripts join the sums and work out α, the expansion, supercells' force constants and, outside ABINIT, the longest waves."}, "values": {"zero-point_shift_of_the_gap_with_r²SCAN's_phonons_in_meV": -29, "shift_of_the_gap_at_300_K_from_the_static_crystal's_with_r²SCAN's_phonons_in_meV": -74, "change_of_the_gap_with_temperature_near_300_K_with_r²SCAN's_phonons_in_meV/K": -0.213, "change_of_the_gap_with_temperature_near_300_K_at_a_fixed_lattice_with_r²SCAN's_phonons_in_meV/K": -0.196, "zero-point_shift_of_the_gap_at_a_fixed_lattice_with_r²SCAN's_phonons_in_meV": -26, "shift_of_the_gap_at_300_K_at_a_fixed_lattice_with_r²SCAN's_phonons_in_meV": -69, "band_gap_at_300_K_with_r²SCAN's_phonons_in_eV": 0.32, "Fröhlich_coupling_α_of_the_more_strongly_coupled_carrier_with_r²SCAN's_phonons": 0.2}, "structure": {"cell": {"a": 6.33}, "sites": [["Y", "4a", 0, 0, 0], ["Ni", "4c", 0.25, 0.25, 0.25], ["Sb", "4b", 0.5, 0.5, 0.5]], "relaxed_in": "r²SCAN", "starting_structure": "a measured one from the Crystallography Open Database"}, "notes_on_the_results": {"notes": ["The gap with temperature, by the non-adiabatic theory of Allen, Heine and Cardona in VASP, with r²SCAN's electrons and harmonic phonons in the ground state's own cell. Between the ground state's band edges this calculation has a gap of 0.39 eV.", "At a fixed lattice, zero-point motion moves the valence edge (at Γ) by +12 meV and the conduction edge (at X) by −15, and so the gap by −26. At 300 K these are +32, −36 and −69 meV.", "For comparison, the long-range field of polar phonons alone would bind a hole by 3 meV (α = 0.12, with ⟨√m⟩² = 0.34 electron masses), and an electron by 5 meV (α = 0.21, with ⟨√m⟩² = 0.98 electron masses). That is Fröhlich's αħω, with ε∞ = 16.7, ε₀ = 19.7 and a mean polar phonon of 25 meV. The Born charges and ε∞ are by perturbation theory in our DFT code, with r²SCAN.", "The phonons' mean energy is 19 meV. The atoms' root mean square displacements along one axis at 0 and 300 K are, in pm: Ni 4.4 and 8.3; Y 3.7 and 7.1; Sb 3.4 and 6.9.", "The thermal expansion is by the quasi-harmonic approximation to first order, in the learned potential PET-OMAD, on a structure that the potential relaxed and DFT didn't. Put on the ground state's own cell, it changes the volume by +0.39% at 0 K and +1.09% at 300 K. In r²SCAN that moves the gap by −2 and −6 meV, with a slope of −0.017 meV/K near 300 K. A second learned potential, PET-MAD, gives its own expansion, likewise of a structure that it relaxed, by which the gap in r²SCAN moves by −2 and −6 meV, with a slope of −0.019 meV/K. Such potentials' expansions are typically 10 to 20% off measurement.", "In all, the gap lies −29 meV from the static crystal's at 0 K, and −74 meV at 300 K. Near 300 K it changes by −0.213 meV/K: −0.196 by vibrations and −0.017 by expansion. With r²SCAN's static gap of 0.40 eV, that leaves 0.32 eV at 300 K.", "The phonons were calculated in one supercell, of 48 atoms and with one wave vector for its electrons, and interpolated to a mesh of 28×28×28, with a correction for longer polar waves. Halving that mesh moves the shifts at 0 and 300 K by 1 and 0 meV, and the slope by 0.01 meV/K. The gap is narrower than any on which the supercell's one wave vector has been tested, so that may screen the vibrations wrongly. Spin–orbit coupling is left out, which with Sb can change an edge and its shift."], "on_the_method": {"caveats": ["A second learned potential, PET-MAD, gives its own expansion, likewise of a structure that it relaxed, by which the gap in r²SCAN moves by −2 and −6 meV, with a slope of −0.019 meV/K. Such potentials' expansions are typically 10 to 20% off measurement."]}}, "run_times": {"this_calculation": ["Our DFT code, r²SCAN single point, 8 runs (3 atoms): from 2 s (7×7×7 k-mesh) to 5 s (9×9×9 k-mesh) on 4 vCPUs, summing to 28 s.", "Our DFT code, r²SCAN DFPT permittivity and Born charges with their ground state (3 atoms, 7×7×7 k-mesh, 10×10×10 non-uniform k-mesh for the field's response in a reduced basis): 88 s on 4 vCPUs (Intel Xeon).", "The learned potential PET-OMAD, relaxation, and quasi-harmonic phonons in supercells (3-atom unit cell): 16 s on 4 vCPUs (AMD EPYC).", "Our DFT code, r²SCAN single point with band energies, 7 runs (3 atoms, 7×7×7 k-mesh, bands at 34 k-points): 3 to 4 s each on 4 vCPUs, summing to 23 s.", "The learned potential PET-MAD, relaxation, and quasi-harmonic phonons in supercells (3-atom unit cell): 17 s on 4 vCPUs (AMD EPYC)."]}}